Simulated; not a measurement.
{"formula": "Mn2ZnN", "space_group": "R3m", "property": "Bader charges", "method": {"name": "r²SCAN, with Bader's analysis of the density", "program": "our DFT code", "known_error": "In our tests on over 100 crystals, our DFT code's and VASP's mean charges of an element differed by 0.01 e in the median, and by about 0.3 e at most, in perchlorates, where our DFT code's match a calculation with all the electrons."}, "notes": ["Sites are numbered by element in the order of the structure's list, and are given only where an element's atoms differ by 0.05 e or more.", "A Bader charge is not an oxidation state: in a salt it's usually smaller, and in an alloy it also counts how the atoms share the space.", "Our own script averages the atoms' charges, and gives any maximum of the density on a bond between two like atoms of a non-metal or metalloid to those atoms.", "Electrons between the atoms, as in an electride, count as an atom's unless the density has a maximum there.", "The remaining notes are on the crystal's structure and ground state.", "r²SCAN can give a metal moments that are too large, or that the real one lacks, and can choose the wrong order.", "r²SCAN's large moments on Mn made several metals' volumes over 5% too large in our tests."], "caution": "The crystal's structure or ground state is in some doubt; see the notes after the results.", "structure": {"cell": {"a": 2.894, "c": 19.89}, "sites": [["Mn", "3a", 0, 0, 0], ["Mn", "3a", 0, 0, 0.2165], ["Zn", "3a", 0, 0, 0.4406], ["N", "3a", 0, 0, 0.6089]], "relaxed_in": "r²SCAN", "starting_structure": "a calculated one from the Alexandria database"}, "values": {"mean_charges_e": {"Mn": 0.91, "Zn": -0.25, "N": -1.58}, "charges_of_unlike_sites_e": {"Mn1": 0.94, "Mn2": 0.88}, "mean_basin_volumes_Å3": {"Mn": 11.0, "Zn": 16.1, "N": 10.0}}, "ground_state": {"method": "r²SCAN", "program": "our DFT code", "energy_above_hull_meV_per_atom": 49, "magnetic_order": "antiferromagnetic"}, "notes_on_the_results": {"notes": ["The remaining notes are on the crystal's structure and ground state.", "Another structure of this formula, one from OQMD in space group Cmcm, lies 33 meV per atom below the crystal.", "In its magnetic order, a distortion strains the crystal by up to 1.3% and shifts atoms by up to 0.02 Å, which is averaged out in the structure that is given."]}, "run_times": {"this_property": ["Our DFT code, r²SCAN single point with Bader charges (16 atoms, 1,568 k-points, spin-polarised): 12 min on 16 vCPUs (Intel Xeon)."]}}